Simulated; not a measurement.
{"formula": "Pd2Se", "space_group": "C2/c", "property": "optical response and colour of a metal", "method": {"name": "r²SCAN", "program": "dft", "known_error": "In our tests on 21 metals, its reflectance near 633 nm missed the measured one by 4 percentage points in the median, but by 19 to 28 in copper, TiN and AuAl₂, and in an earlier test by 38 in VN."}, "notes": ["The spectrum is that of independent particles, without local fields or spin–orbit coupling. The free electrons' damping isn't calculated, but taken as 0.1 eV. The transitions between bands are smeared by 0.1 eV, and their lifetimes, which would smooth peaks and dips, are left out.", "A reflectance is a flat surface's at normal incidence, and the colour is that of its mirror reflection in daylight. They and ε are means over polarisations. The film is free-standing and has that mean ε, and the sunlight is AM1.5G. The sphere is far smaller than the wavelength, and a value for a range is a mean over photon energy.", "The lowest plasmon is taken as the first energy at which ε₁ rises through zero with an ε₂ under 2, or under 5 if that zero is sharp. The strongest peak of energy loss can lie far higher. Over 8 eV ε₁ often grazes zero, so the plasmon can be many eV wide, and another zero could have counted. Its energy hasn't been tested against measurement."], "structure": {"cell": {"a": 5.865, "b": 9.581, "c": 3.728, "beta": 108.93}, "sites": [["Pd", "8f", 0.1852, 0.11, 0.0913], ["Se", "4e", 0, 0.3345, 0.25]], "relaxed_in": "r²SCAN", "starting_structure": "a calculated one from the Alexandria database"}, "values": {"unscreened_plasma_energy_of_free_electrons_eV": 4.69, "least_unscreened_plasma_energy_over_polarisations_eV": 4.06, "polarisation_of_plasmon_and_onset": "in the direction in which the crystal conducts best", "lowest_plasmon_eV": 13.69, "interband_onset_eV": null, "reflectance_percent": {"450 nm": 58, "550 nm": 61, "633 nm": 63, "650 nm": 63}, "permittivity_at_633_nm": {"ε1": -9.1, "ε2": 18}, "interband_ε2": {"0.5 eV": 69, "0.75 eV": 76, "1 eV": 54, "1.25 eV": 35, "1.5 eV": 26, "2 eV": 18, "3 eV": 10, "5 eV": 5.2}, "plasmonic_quality_−ε1/ε2_at_633_nm": 0.5, "colour_CIELAB": {"L*": 83, "a*": 0, "b*": 3, "C*": 3}, "sunlight_absorbed_by_an_opaque_piece_percent": 33, "daylight_through_a_10_nm_film_percent": 26, "width_of_hyperbolic_range_eV": 0.0, "absorption_of_a_small_sphere_in_water_um2_per_um3": {"400 to 700 nm": 18, "700 to 1350 nm": 4.0}, "mean_interband_ε2_from_800_to_2500_nm": 52}, "ground_state": {"method": "r²SCAN", "program": "dft", "energy_above_hull_meV_per_atom": 103, "magnetic_order": "none"}, "notes_on_the_results": {"notes": ["The free electrons' plasma energy is 4.69 eV (5.3 at 14° from a, 4.6 at 33° from c and 4.1 along b). The plasmon is given for light polarised in the direction in which the crystal conducts best. That polarisation's ε₁ first rises through zero at 5.31 eV, but with an ε₂ of 4.1 that is too damped to count as a plasmon. With such a loss a zero counts only if its width is under a fifth of its energy, and this one's width is 3.63 eV. The lowest zero that is sharp, or has little loss, is the plasmon at 13.69 eV.", "For light polarised in the direction in which the crystal conducts best, the ε₂ of the transitions between bands is already over 1 at 0.3 eV, the lowest energy that is looked at, so no onset is given. A clear window, in which it stays under 1 just above the plasmon, is looked for only where the plasmon lies under 5 eV.", "At 633 nm, by axis, ε is −16 + 19i nearly perpendicular to the bc plane, −9.6 + 20i at 8° from c and −1.6 + 16i along b. Depending on the polarisation, the reflectance runs from 52 to 72%, a contrast of 20 points.", "The absorption of a small sphere of it in water has no strong, clear peak between 0.5 and 5 eV, but rises to 74 μm² per μm³ by 5 eV. The sphere's plasmon needs ε₁ near −3.5 and a small ε₂.", "From 4.36 eV to 8 eV, the highest that is looked at, ε₁ is negative for one polarisation and positive for another, and that is the widest of several such stretches. But to count as hyperbolic it has to be larger in size than ε₂ in both, and no such range is 0.05 eV wide. Within that stretch it comes nearest at 5.12 eV, where ε is −0.62 + 4.2i at 29° from a and 0.74 + 5.1i at 48° from c."]}, "run_times": {"this_property": ["r²SCAN single point with independent-particle optics (6 atoms, 576 k-points, 51 empty bands): 81 min on 4 vCPUs (AMD EPYC)."]}}